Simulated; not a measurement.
{"formula": "BaMgPt2Zn", "space_group": "I-4m2", "property": "plasma frequency and Fermi velocity", "method": {"name": "r²SCAN", "program": "The DFT code and BoltzTraP2 26.3.1", "known_error": "In our tests on 28 metals, its plasma frequencies missed the measured ones by 13% in the median and were mostly too high, most of all in the magnets Fe and FeSn, at 1.7 and 2.6 times the measured."}, "notes": ["BoltzTraP2 interpolated the bands from 444 irreducible k-points. The sums over the Fermi surface are at 300 K, without spin–orbit coupling. The plasma frequency is Drude's, unscreened. All electrons are taken to have one mean free path λ, which isn't calculated. Correlations that make electrons heavier are left out."], "values": {"plasma_frequency_eV": 3.93, "rms_fermi_velocity_1e5_m_per_s": 6.18, "resistivity_times_mean_free_path_1e-16_ohm_m2": 21.3, "lowest_plasma_frequency_eV": 3.9, "highest_plasma_frequency_eV": 3.98, "resistivity_times_mean_free_path_along_best_axis_1e-16_ohm_m2": 20.2, "resistivity_times_mean_free_path_along_worst_axis_1e-16_ohm_m2": 21.8}, "structure": {"cell": {"a": 4.312, "c": 11.638}, "sites": [["Ba", "2a", 0, 0, 0], ["Mg", "2c", 0, 0.5, 0.25], ["Pt", "4e", 0, 0, 0.3823], ["Zn", "2d", 0, 0.5, 0.75]], "relaxed_in": "r²SCAN", "starting_structure": "a calculated one from the Open Quantum Materials Database"}, "ground_state": {"method": "r²SCAN", "program": "dft", "energy_above_hull_meV_per_atom": 33, "magnetic_order": "none"}, "notes_on_the_results": {"notes": ["The plasma frequency is 3.90 eV in the ab plane and 3.98 along c, with a root mean square of 3.93. On their own k-mesh, these sums have 0.33 states per eV and atom at the Fermi level.", "The resistivity times λ is 21.8 × 10⁻¹⁶ Ω m² in the ab plane and 20.2 along c, with a harmonic mean of 21.3."]}, "run_times": {"this_property": ["r²SCAN single point with band energies, 4 runs (5 atoms, 400 k-points): from 13 s (bands at 87 k-points) to 34 s (bands at 320 k-points) on 4 vCPUs (AMD EPYC), summing to 1.7 min.", "r²SCAN single point with band energies (5 atoms, 400 k-points, bands at 444 k-points): 15 s on 16 vCPUs (AMD EPYC).", "BoltzTraP2, band interpolation and Boltzmann transport, 3 runs (5 atoms, 4 bands): from 11 s (87 irreducible k-points) to 12 s (444 irreducible k-points) on 4 vCPUs (AMD EPYC), summing to 35 s.", "Together these used 13 vCPU-minutes."]}}